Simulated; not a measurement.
{"formula": "ZnP4", "space_group": "P4_12_12", "property": "doping limits", "method": {"name": "r²SCAN supercells of the charged native defects, at one k-point, corrected for their size, and set against HSE06's band edges", "program": "VASP 6.6.1, with our DFT code for the band edges and the permittivity, and pydefect 0.10.1 for the correction", "known_error": "Where two crystals' limits differed by 0.75 eV or more, the one with the lower value had reached the higher measured carrier density in 26 of 26 p-type pairs, mostly against three oxides, and 36 of 47 n-type ones, and in wide gaps the limits can be too hopeful by 0.7 eV or more."}, "notes": ["The limits are from vacancies of Zn and P; interstitial Zn and P; the antisites Zn on P and P on Zn. Net charges are in brackets, with any spin. The elements' usual charges are no guide here, so each is taken with its electrons paired at growing charges of both signs, up to one that is too great for it, and beyond 4 only as far as its ions' full charges lead. Unpaired electrons are tried where one of those states has a level for them. A listed state needn't be the defect's stable one anywhere in the gap, and at a high charge may include carriers that the host traps beside it. A defect that rebuilds its bonds in a way that wasn't calculated may cost less, which would make a limit too hopeful. The supercell has 80 atoms, and its images lie 10.0 Å apart. There, at one mean-value k-point, away from Γ, VASP relaxed 80 defect structures with PBEsol, and then, with r²SCAN, each defect's best at each charge that it held. A relaxation stops, often at its first step in the second functional, once it is predicted to gain under 4 meV more in the first or 8 meV in the second, and that gain is counted. One that runs out of steps may have up to 50 meV left. The size correction (after Kumagai and Oba) uses a static permittivity of 18 to 76 by axis.", "A limit is the Fermi level at which the first of these native defects costs nothing, and says nothing of whether a dopant dissolves or is shallow.", "The remaining notes are on the crystal's structure and ground state.", "The gap in r²SCAN is typically 20 to 30% too narrow, by our tests."], "values": {"host_band_gap_eV": 1.55, "p_type_limit_above_valence_band_eV": -0.07, "n_type_limit_below_conduction_band_eV": 0.5, "growth_for_these_limits": "the only one that competing phases leave"}, "structure": {"cell": {"a": 5.021, "c": 14.531}, "sites": [["Zn", "4a", 0.1969, 0.1969, 0], ["P", "8b", 0.0122, 0.8988, 0.1251], ["P", "8b", 0.0748, 0.6813, 0.799]], "relaxed_in": "r²SCAN", "starting_structure": "a calculated one from the Materials Project"}, "ground_state": {"method": "r²SCAN", "program": "our DFT code", "energy_above_hull_meV_per_atom": 49, "magnetic_order": "none"}, "notes_on_the_results": {"notes": ["Aligned by the mean electrostatic potential, HSE06's valence-band top lies 0.26 eV below r²SCAN's, and its conduction-band bottom 0.14 eV above r²SCAN's, whose gap is 1.15 eV with the supercell's settings. The chemical potentials are bounded by the crystal's competing phases, calculated in our DFT code with r²SCAN at 0 K. Any lower form of its own formula is ignored. These energies put the crystal 49 meV per atom above its competing phases of other formulas, so it is taken as level with them, which narrows the chemical potentials' range or fixes them.", "p-type limit: −0.07 eV, counted from the valence-band top into the gap, and so inside the band. Only with the Fermi level there would interstitial P (3+) cost nothing. By HSE06's edges that is too near the edge to tell whether p-type doping is hindered. This is with chemical potentials, counted from the elements at 0 K, of −0.99 eV for Zn and 0.00 eV for P, in equilibrium with elemental P and solid ZnP₂ from the Materials Project.", "In that growth, with the Fermi level at the valence-band top, the formation energies, in the order in which the donors would pin it, are 0.21 eV for interstitial P (3+), 0.36 eV for P on Zn (3+), 0.20 eV for the P vacancy (+), 0.46 eV for interstitial Zn (2+), 0.66 eV for interstitial P (2+, spin 1/2), 0.53 eV for P on Zn (+), 1.04 eV for interstitial P (+) and 1.22 eV for Zn on P (+). Interstitial P (3+) has 3 P at 2.19 to 2.28 Å and 1 Zn at 2.23 Å, and one Zn atom has moved 1.1 Å away from it.", "n-type limit: 0.50 eV, counted from the conduction-band bottom into the gap. With the Fermi level there, the Zn vacancy (2−) costs nothing. This is in the same growth.", "In that growth, with the Fermi level at the conduction-band bottom, the formation energies, in the order in which the acceptors would pin it, are −0.99 eV for the Zn vacancy (2−), 0.08 eV for the P vacancy (3−), 0.71 eV for Zn on P (3−), 0.24 eV for the P vacancy (−), 0.73 eV for the P vacancy (2−, spin 1/2), 0.81 eV for Zn on P (−), 0.95 eV for P on Zn (−) and 1.49 eV for interstitial P (−). Where a defect costs more at a greater charge, by these energies it never takes that charge with the Fermi level in the gap. Around the Zn vacancy (2−), its 6 nearest P (at first 2.53 to 2.78 Å away) move about 0.05 Å inwards.", "The Zn vacancy (2+), the Zn vacancy (+), the P vacancy (3+), the P vacancy (2+), interstitial Zn (4+), interstitial Zn (3+), Zn on P (3+), Zn on P (2+) and P on Zn (2+) are left out, since each doesn't hold that charge here, and takes electrons from the valence band or from distant atoms. The Zn vacancy (4−), the Zn vacancy (3−), interstitial Zn (2−), interstitial Zn (−), interstitial P (3−), interstitial P (2−), Zn on P (2−), P on Zn (3−) and P on Zn (2−) are left out, since each doesn't hold that charge here, and gives electrons to the conduction band or to distant atoms. Whether a defect holds a charge was tested only in PBEsol or r²SCAN, so a state that is left out might be held with the Fermi level between r²SCAN's band edge and HSE06's. The p-type limit lies beyond r²SCAN's own band edge, so such a state could pin the Fermi level sooner. A hole or an electron in a wide orbital that is made of a band's own states is taken to move with that band's edge from r²SCAN to HSE06. The formation energies above include that change, which is 0.52 eV for P on Zn (3+) and 0.29 eV for Zn on P (3−)."]}, "run_times": {"this_property": ["Our DFT code, r²SCAN single point (20 atoms, 32 k-points): 12 s on 4 vCPUs (AMD EPYC).", "Our DFT code, HSE06 single point with band energies (20 atoms, 50 k-points, bands at 4 k-points): 4.1 min on 16 vCPUs (AMD EPYC).", "Our DFT code, r²SCAN single point with band energies (20 atoms, 50 k-points, bands at 4 k-points): 13 s on 4 vCPUs (AMD EPYC).", "Our DFT code, r²SCAN DFPT Γ-point phonons, permittivity and Born charges with their ground state (20 atoms, 72 k-points, further k-points of its own for the field's response): 92 s on 16 vCPUs (AMD EPYC).", "Our DFT code, r²SCAN DFPT Γ-point phonons with their ground state (20 atoms, 256 k-points): 2.6 min on 16 vCPUs (AMD EPYC).", "pydefect, finite-size charge corrections, 96 runs: 2 to 4 s each on 4 vCPUs (AMD EPYC), summing to 4.4 min.", "Its runs, timed or not, include those on the perfect crystal, and any on an element, but not those behind its hull of competing phases."]}}